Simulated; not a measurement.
{"formula": "Y2ScAu", "space_group": "Imm2", "property": "Mössbauer parameters", "of": {"nucleus": "197Au"}, "method": {"name": "r²SCAN", "program": "dft", "known_error": "Those of linear gold(I) were 11 to 38% too small, and those of square-planar gold(III) up to 1.9 mm/s off, most of all where the measured one is near zero."}, "notes": ["Spin–orbit coupling is left out, which can move the gradients at and beside Au. In our tests it moved some heavy elements' by next to nothing, and Bi's in Bi₂Se₃ by over half.", "The line was fitted to shifts from −1.47 to +2.45 mm/s, so one outside that range may be further off."], "values": {"sites": {"Au": {"isomer_shift_mm_per_s": null, "quadrupole_splitting_mm_per_s": -1.66, "Vzz_1e21_V_per_m2": -15.4, "asymmetry": 0.31, "Vzz_axis": "along b"}}}, "structure": {"cell": {"a": 3.623, "b": 5.174, "c": 11.095}, "sites": [["Y", "2a", 0, 0, 0], ["Y", "2b", 0, 0.5, 0.2091], ["Sc", "2a", 0, 0, 0.4131], ["Au", "2b", 0, 0.5, 0.7215]], "relaxed_in": "r²SCAN", "starting_structure": "a calculated one from the Alexandria database"}, "ground_state": {"method": "r²SCAN", "program": "dft", "energy_above_hull_meV_per_atom": 107, "magnetic_order": null}, "notes_on_the_results": {"notes": ["The parameters are for atoms at rest. Velocities are for the γ ray of 77.3 keV. The splitting has the sign of eQVzz, for the ground level's tabulated quadrupole moment Q of +547 mb (Stone, IAEA, INDC(NDS)-0833, 2021).", "At Au the isomer shift comes out as +6.52 mm/s.", "By Löwdin's projections in the DFT code, Au's d orbitals hold 9.55 electrons, and dxy + dx²−y² − (dxz + dyz)/2 − dz² is 0.00, with z along the axis of Vzz. These counts move charge from anions to cations, so they compare only between sites with like neighbours, and to about 0.03 electron. A positive imbalance makes Vzz more positive, but uneven p orbitals, which aren't counted, often outweigh it.", "The isomer shift is against a source in Pt, from the density at the nucleus by a straight line that is fitted to the measured shifts of 12 sites. It misses those by nearly a fifth of their range, so the shift isn't given as a value."]}, "run_times": {"this_property": ["r²SCAN single point with electric field gradients (4 atoms, 10,240 k-points): 2.9 min on 4 vCPUs (Intel Xeon).", "r²SCAN single point with electric field gradients on a coarser k-mesh as a check (4 atoms, 3,888 k-points): 70 s on 4 vCPUs (Intel Xeon).", "r²SCAN single point (4 atoms, 1,944 k-points): 32 s on 4 vCPUs (AMD EPYC).", "Together these used 18 vCPU-minutes."]}}